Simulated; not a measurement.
{"defect": "interstitial B", "place": "1.3 Å from the electrode's outer plane at interface 1", "stack": "amorphous HfO₂ between TiN(001) electrodes", "series": ["Interstitial B, in a stack of amorphous HfO₂ between TiN(001) electrodes, by its depth", "Interstitials at interface 1, in a stack of amorphous HfO₂ between TiN(001) electrodes, by the element", "Interstitial B at the interface, for amorphous HfO₂ between electrodes, by the electrode"], "model": "The clean cell has 289 atoms and an area of 116 Å², with sides of 10.8 and 10.8 Å. It repeats the electrode and the oxide with no vacuum, so it's a shorted capacitor with two interfaces, whose outer planes of metal are 18.8 Å apart. The electrode is 5 atomic planes of rock-salt TiN(001). It has r²SCAN's lattice. The oxide has its exact formula, with no further oxygen for the electrode. So thin a glass lies partly in layers along the electrodes. The learned potential PET-MAD melted the oxide and cooled it over 19 ps to its bulk's density, with springs that kept the electrode whole and the layers from mixing. r²SCAN took the lowest of 3 such stacks, tried 14 local disturbances on it (none of the last round lowered it by over 0.06 eV), and relaxed its atoms and period. It is one model, and a real interface has many structures. A barrier comes from a straight line through the oxide's inner potentials, extended towards the metal, though in a glass they can bend. ", "method": "Plane-wave PAW DFT, with waves that fade out about a cutoff of 510 eV and end at 561, a shifted 2×2×1 k-mesh and 0.2 eV of Gaussian smearing, extrapolated to none. The meta-GGA r²SCAN relaxed all the atoms. The screened hybrid HSE06, the meta-GGA LAK and the GGA PBEsol are single points on its structures. Each functional's last run had a search for lower electronic states, and a free spin unless a note says otherwise. A hybrid gives the oxide the widest gap of these, and is the least suited to the metal. The learned potential PET-MAD tried it in 14 voids of this region, and relaxed 31 more starts around the best. r²SCAN relaxed 5 of the resulting forms. Before r²SCAN's lowest form was chosen, another learned potential relaxed 64 distortions of the best so far, and r²SCAN relaxed 3 of the new forms that it gave. The lattice is the clean stack's. Every formation energy includes r²SCAN's step to a 4×4×1 mesh, which is +0.02 eV. The oxide's band edges are its bulk's in the same functional, lined up by the potential at its inner atoms. A glass's lie in the tails of its bands. The cell is neutral, so any charge on the defect comes from the electrodes, whose Fermi level sets it. Every value is for this cell's 8.6 × 10¹³ defects per cm², with no correction to a lone defect. Inside the oxide that density favours smaller charges, lowers a positive defect's levels and raises a negative one's. No value has vibrations or temperature.", "known_errors": "Against 10 measured barriers for electrons, in stacks with stoichiometric interfaces, HSE06 was 1.34 eV off on average (42% of their size), mostly too low. That failed our check, as it did no better between like cases than predicting no change. Against 8 measured barriers for electrons, in stacks with oxidised interfaces, HSE06 was 0.80 eV off on average (25% of their size), mostly too low. That failed our check, as it did no better between like cases than predicting no change. A defect's shift of the barrier had the measured sign in 9 of 9 cases in HSE06, as a median over sites, though 7 of those medians were under 0.1 eV. No formation energy or size of a shift was checked. Where this model's barriers differ from a real gate's, a defect inside the oxide can take another charge there, and its energy differs by about its charge times that. In r²SCAN, doubling the cell's area (at one k-point) lowered the formation energies of charged defects inside the oxide by 0.07 to 0.21 eV in HfO₂ (four cases, averaging 3.5% of their mean size) and by 0.4 to 0.5 eV in SiO₂ (three, 23%). It moved two in amorphous Al₂O₃ by −0.1 and +0.7 eV, the second of which had rebuilt the small cell's glass, and two at an interface by up to 0.06 eV. A harder search, from other random starts, agreed within 0.02 eV in 22 of 23 sampled cases, and lowered one O vacancy in a glass by 1.4 eV (23%). Both used only PET-MAD. Further starts from another learned potential lowered 5 of 50 cases by over 0.1 eV, by a median of 0.4 eV (19%) and up to 4.8, and the method says whether this case had those. No search annealed, so a lower form can still be missed, above all in a glass.", "notes": ["The barrier's shift is this form's, and not the defect's in general. In r²SCAN another form is 0.06 eV higher, and at this cell's density shifts it by +0.15 eV instead of +0.01."], "conventions": "A formation energy exchanges atoms with α-rhombohedral B. A solid element has its r²SCAN structure and no spin. Edges and peaks count from the Fermi level, and the near atoms' places from the defect, with z rising through the oxide from interface 1 to 2. The barrier runs from the Fermi level to the oxide's conduction edge. The bands' shift fades towards a far electrode because the two are shorted. The barrier's shift follows that of the bands back to the nearer interface, and a positive one raises the electrode's effective work function. A peak is one in the density of Kohn–Sham states on the oxide's atoms near the defect, between −5 and +2.8 eV, and isn't a charge transition level. An orbital of both spins that lay wholly on those atoms would count as two states.", "formation_energy_eV": {"HSE06": 1.72, "LAK": 2.21, "r²SCAN": 1.81, "PBEsol": 1.38}, "electron_barrier_of_the_clean_interface_eV": {"HSE06": 1.32, "LAK": 1.04, "r²SCAN": 1.04, "PBEsol": 0.93}, "shift_of_that_barrier_eV": {"HSE06": 0.01, "LAK": 0.02, "r²SCAN": 0.01, "PBEsol": 0.01}, "agreement_of_the_functionals": {"formation_energy": "the same sign in all, with a spread of 0.83 eV, or 47% of its mean size", "shift_of_the_barrier": "within 0.02 eV of zero in all, with a spread of 0.01 eV"}, "relaxed_structure": {"r²SCAN": {"bonds_angstrom": {"B290": {"N115": 1.43, "O184": 1.45, "Ti119": 2.23, "Hf243": 2.63}}, "largest_move_of_a_host_atom_angstrom": {"within 5 Å": 0.47, "beyond": 0.18}, "near_atoms_angstrom": {"B290": [0.0, 0.0, 0.0], "N115": [-0.66, 0.07, -1.26], "O184": [-0.15, -1.19, 0.82], "Ti119": [1.58, 0.52, -1.47], "Ti126": [-0.28, -2.09, -1.39], "Hf243": [1.04, 2.24, 0.92], "O246": [1.96, 0.6, 1.68], "Hf266": [2.09, -1.4, 1.0], "N114": [1.87, -1.53, -1.24], "O181": [-1.07, 2.41, 0.8], "Ti130": [-1.09, 2.27, -1.34], "O257": [-2.75, -0.34, 0.91], "N127": [1.04, 2.57, -1.22], "Ti109": [-2.74, -0.36, -1.34], "Hf258": [-1.33, -1.18, 2.54], "Ti97": [-0.66, 0.12, -3.41], "N106": [-2.3, -2.4, -1.31]}}}, "other_minima_without_the_electronic_search": {"r²SCAN": [{"eV_higher": 0.06, "bonded_to": "four Ti and one N"}, {"eV_higher": 0.13, "bonded_to": "two O and one N"}, {"eV_higher": 0.5, "bonded_to": "two O and one N"}, {"eV_higher": 0.82, "bonded_to": "one Hf, one N, one O and one Ti"}, {"eV_higher": 1.29, "bonded_to": "three O and one N"}]}, "electrons": {"HSE06": {"oxide_edges_nearest_the_defect_in_the_clean_stack_eV": {"valence": -4.24, "conduction": 1.32}, "those_edges_as_the_layer_of_defects_shifts_them_eV": {"valence": -4.24, "conduction": 1.32}, "peaks_that_it_adds_in_that_gap": [{"eV": -2.79, "state": "filled", "states_on_the_near_atoms": 0.8, "mostly_on": ["B290", "O246", "Hf243"]}, {"eV": 0.51, "state": "empty", "states_on_the_near_atoms": 0.5, "mostly_on": ["B290", "Hf243"]}], "bader_electrons_gained_by_the_electrode": 0.73, "bader_charges": {"B290": 1.0, "N115": -2.1, "O184": -1.56, "Ti119": 1.71, "Hf243": 2.52}, "their_changes_from_the_clean_stack": {"N115": -0.33, "O184": -0.2, "Ti119": -0.09, "Hf243": -0.07}, "spin_on_the_near_atoms_muB": 0.0, "shift_of_the_oxide's_bands_eV_by_distance_from_that_interface": {"4 Å": 0.01, "7 Å": 0.01, "9 Å": 0.01, "12 Å": 0.01, "14 Å": 0.0}}, "LAK": {"oxide_edges_nearest_the_defect_in_the_clean_stack_eV": {"valence": -3.55, "conduction": 1.04}, "those_edges_as_the_layer_of_defects_shifts_them_eV": {"valence": -3.53, "conduction": 1.05}, "peaks_that_it_adds_in_that_gap": [{"eV": -2.37, "state": "filled", "states_on_the_near_atoms": 0.8, "mostly_on": ["B290", "O246", "Hf243"]}, {"eV": 0.41, "state": "empty", "states_on_the_near_atoms": 0.5, "mostly_on": ["B290", "Hf243"]}], "bader_electrons_gained_by_the_electrode": 0.7, "bader_charges": {"B290": 0.97, "N115": -2.12, "O184": -1.56, "Ti119": 1.76, "Hf243": 2.55}, "their_changes_from_the_clean_stack": {"N115": -0.34, "O184": -0.2, "Ti119": -0.07, "Hf243": -0.06}, "spin_on_the_near_atoms_muB": 0.0, "shift_of_the_oxide's_bands_eV_by_distance_from_that_interface": {"4 Å": 0.02, "7 Å": 0.02, "9 Å": 0.02, "12 Å": 0.01, "14 Å": 0.01}}, "r²SCAN": {"oxide_edges_nearest_the_defect_in_the_clean_stack_eV": {"valence": -3.4, "conduction": 1.04}, "those_edges_as_the_layer_of_defects_shifts_them_eV": {"valence": -3.4, "conduction": 1.05}, "peaks_that_it_adds_in_that_gap": [{"eV": -2.25, "state": "filled", "states_on_the_near_atoms": 0.8, "mostly_on": ["B290", "O246", "Hf243"]}, {"eV": 0.4, "state": "empty", "states_on_the_near_atoms": 0.5, "mostly_on": ["B290", "Hf243"]}], "bader_electrons_gained_by_the_electrode": 0.72, "bader_charges": {"B290": 1.01, "N115": -2.07, "O184": -1.55, "Ti119": 1.68, "Hf243": 2.48}, "their_changes_from_the_clean_stack": {"N115": -0.35, "O184": -0.21, "Ti119": -0.08, "Hf243": -0.07}, "spin_on_the_near_atoms_muB": 0.0, "shift_of_the_oxide's_bands_eV_by_distance_from_that_interface": {"4 Å": 0.01, "7 Å": 0.01, "9 Å": 0.01, "12 Å": 0.01, "14 Å": 0.0}}, "PBEsol": {"oxide_edges_nearest_the_defect_in_the_clean_stack_eV": {"valence": -2.97, "conduction": 0.93}, "those_edges_as_the_layer_of_defects_shifts_them_eV": {"valence": -2.97, "conduction": 0.92}, "peaks_that_it_adds_in_that_gap": [{"eV": -1.83, "state": "filled", "states_on_the_near_atoms": 0.8, "mostly_on": ["B290", "O246", "Hf243"]}, {"eV": 0.39, "state": "empty", "states_on_the_near_atoms": 0.5, "mostly_on": ["B290", "O181"]}], "bader_electrons_gained_by_the_electrode": 0.71, "bader_charges": {"B290": 1.01, "N115": -1.97, "O184": -1.5, "Ti119": 1.57, "Hf243": 2.36}, "their_changes_from_the_clean_stack": {"N115": -0.35, "O184": -0.22, "Ti119": -0.09, "Hf243": -0.08}, "spin_on_the_near_atoms_muB": 0.0, "shift_of_the_oxide's_bands_eV_by_distance_from_that_interface": {"4 Å": 0.0, "7 Å": 0.0, "9 Å": 0.01, "12 Å": 0.01, "14 Å": 0.0}}}, "run_times": ["survey of an interstitial's places with the learned potential PET-MAD (290 atoms): 153 s on 16 vCPUs (Intel Xeon).", "search of the defect's forms with the learned potential PET-MAD (290 atoms): 269 s on 16 vCPUs (Intel Xeon).", "relaxation with r²SCAN, 9 runs (289 to 290 atoms): 139 to 1,159 s each on 16 vCPUs (AMD EPYC, AMD EPYC 9755, AMD EPYC 9R45, Intel Xeon 6975P-C, Intel Xeon Platinum 8488C).", "single point with r²SCAN, 4 runs (289 to 290 atoms): 343 to 1,386 s each on 32 vCPUs (AMD EPYC, AMD EPYC 9755).", "relaxations with a learned potential, and not DFT (290 atoms): 9 s on one shared H100.", "single point with HSE06 (289 atoms): 304 s on one H200.", "run in the DFT code that needed a larger machine (290 atoms): 1,622 s on 60 vCPUs (AMD EPYC).", "single point with HSE06 (290 atoms): 337 s on one H100.", "single point with LAK, 2 runs (289 to 290 atoms): 721 to 2,984 s each on 32 vCPUs (AMD EPYC, AMD EPYC 9755).", "single point with PBEsol, 2 runs (289 to 290 atoms): 436 to 661 s each on 32 vCPUs (AMD EPYC, Intel Xeon)."]}